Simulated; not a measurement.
{"series": "The ions of Ir(CO)3X, in the gas", "what_changes": "the ligand X", "about": "These values are gathered from the members' own records, and the series may have further members that aren't given here. A pair of members is compared in the methods that have both. The methods disagree on it if two put it in opposite orders, each by more than any stated margin, and it's otherwise too close to tell if one is within that margin. Signs are counted likewise. A percentage is null where the mean size is within the margin. Agreement between methods doesn't show that they're right.", "quantities": [{"quantity": "the vertical ionisation energy, in eV", "methods_and_checks": ["Single points in PySCF, in a triple-zeta basis with diffuse functions (quadruple zeta for CCSD(T)), on ωB97X-D3(BJ) structures, with a shared spin–orbit shift and, unless the value is vertical, zero-point energy. A member may never have been made. The check that follows covers only the members that are marked as within it. On 24 measured vertical ionisation energies of transition metals' compounds (d⁰ and d¹⁰ halides and oxides, metallocenes and two carbonyls), ωB97M-V is off by a mean of 0.22 eV (2.3%), which passes the limit of 5% that was set beforehand, as do its trends."], "members": [{"member": "Ir(allyl)(CO)3 (X = allyl, allyl)", "ωB97M-V": 8.13, "PBE0-D3(BJ)": 8.2, "r²SCAN-D4": 8.21, "B2GP-PLYP-D3(BJ)": 8.36}, {"member": "IrH(CO)3 (X = H)", "ωB97M-V": 8.52, "PBE0-D3(BJ)": 8.67, "r²SCAN-D4": 8.77, "B2GP-PLYP-D3(BJ)": 8.84, "CCSD(T)": 8.72}, {"member": "IrMe(CO)3 (X = Me)", "ωB97M-V": 8.43, "PBE0-D3(BJ)": 8.55, "r²SCAN-D4": 8.63, "B2GP-PLYP-D3(BJ)": 8.75, "CCSD(T)": 8.64}, {"member": "Ir(SiH3)(CO)3 (X = SiH3, silyl)", "ωB97M-V": 8.6, "PBE0-D3(BJ)": 8.72, "r²SCAN-D4": 8.81, "B2GP-PLYP-D3(BJ)": 8.92, "CCSD(T)": 8.81}, {"member": "IrF(CO)3 (X = F)", "ωB97M-V": 9.14, "PBE0-D3(BJ)": 9.25, "r²SCAN-D4": 9.32, "B2GP-PLYP-D3(BJ)": 9.43, "CCSD(T)": 9.31}, {"member": "IrCl(CO)3 (X = Cl)", "ωB97M-V": 9.06, "PBE0-D3(BJ)": 9.16, "r²SCAN-D4": 9.18, "B2GP-PLYP-D3(BJ)": 9.35, "CCSD(T)": 9.24}, {"member": "IrBr(CO)3 (X = Br)", "ωB97M-V": 8.99, "PBE0-D3(BJ)": 9.07, "r²SCAN-D4": 9.01, "B2GP-PLYP-D3(BJ)": 9.26, "CCSD(T)": 9.16}, {"member": "IrI(CO)3 (X = I)", "ωB97M-V": 8.64, "PBE0-D3(BJ)": 8.66, "r²SCAN-D4": 8.65, "B2GP-PLYP-D3(BJ)": 8.68, "CCSD(T)": 8.65}], "agreement": {"margin": 0.05, "all methods": {"on_each_member's_sign": {"agree": 8, "disagree": 0}, "on_each_pair's_order": {"agree": 24, "disagree": 2, "too_close_to_tell": 2}}, "PBE0-D3(BJ) against ωB97M-V": {"on_each_member's_sign": {"agree": 8, "disagree": 0}, "on_each_pair's_order": {"agree": 25, "disagree": 0, "too_close_to_tell": 3}, "mean_difference": 0.0962, "mean_absolute_difference_as_percent_of_the_mean_size": 1.1, "mean_absolute_difference_in_changes_between_members_as_percent_of_their_mean_size": 11.1}, "r²SCAN-D4 against ωB97M-V": {"on_each_member's_sign": {"agree": 8, "disagree": 0}, "on_each_pair's_order": {"agree": 24, "disagree": 1, "too_close_to_tell": 3}, "mean_difference": 0.134, "mean_absolute_difference_as_percent_of_the_mean_size": 1.5, "mean_absolute_difference_in_changes_between_members_as_percent_of_their_mean_size": 26.1}, "B2GP-PLYP-D3(BJ) against ωB97M-V": {"on_each_member's_sign": {"agree": 8, "disagree": 0}, "on_each_pair's_order": {"agree": 25, "disagree": 2, "too_close_to_tell": 1}, "mean_difference": 0.26, "mean_absolute_difference_as_percent_of_the_mean_size": 3.0, "mean_absolute_difference_in_changes_between_members_as_percent_of_their_mean_size": 21.9}, "CCSD(T) against ωB97M-V": {"on_each_member's_sign": {"agree": 7, "disagree": 0}, "on_each_pair's_order": {"agree": 18, "disagree": 1, "too_close_to_tell": 2}, "mean_difference": 0.164, "mean_absolute_difference_as_percent_of_the_mean_size": 1.9, "mean_absolute_difference_in_changes_between_members_as_percent_of_their_mean_size": 19.7}}}, {"quantity": "the adiabatic ionisation energy, in eV", "methods_and_checks": ["Single points in PySCF, in a triple-zeta basis with diffuse functions (quadruple zeta for CCSD(T)), on ωB97X-D3(BJ) structures, with a shared spin–orbit shift and, unless the value is vertical, zero-point energy. A member may never have been made. Each ion has the lowest form that any start reached. Other isomers weren't searched for, and may lie lower. The check that follows covers only the members that are marked as within it. On 23 measured adiabatic ionisation energies of transition metals' compounds (small oxides, carbonyls, Cp compounds and three monofluorides), ωB97M-V is off by a mean of 0.22 eV (2.9%), which passes the limit of 5% that was set beforehand, as do its trends."], "members": [{"member": "Ir(allyl)(CO)3 (X = allyl, allyl)", "ωB97M-V": 7.46, "PBE0-D3(BJ)": 7.61, "r²SCAN-D4": 7.69, "B2GP-PLYP-D3(BJ)": 7.76}, {"member": "IrH(CO)3 (X = H)", "ωB97M-V": 8.34, "PBE0-D3(BJ)": 8.6, "r²SCAN-D4": 8.77, "B2GP-PLYP-D3(BJ)": 8.76, "CCSD(T)": 8.59}, {"member": "IrMe(CO)3 (X = Me)", "ωB97M-V": 8.24, "PBE0-D3(BJ)": 8.47, "r²SCAN-D4": 8.61, "B2GP-PLYP-D3(BJ)": 8.66, "CCSD(T)": 8.5}, {"member": "Ir(SiH3)(CO)3 (X = SiH3, silyl)", "ωB97M-V": 8.23, "PBE0-D3(BJ)": 8.34, "r²SCAN-D4": 8.35, "B2GP-PLYP-D3(BJ)": 8.39, "CCSD(T)": 8.32}, {"member": "IrF(CO)3 (X = F)", "ωB97M-V": 8.9, "PBE0-D3(BJ)": 9.12, "r²SCAN-D4": 9.22, "B2GP-PLYP-D3(BJ)": 9.34, "CCSD(T)": 9.17}, {"member": "IrCl(CO)3 (X = Cl)", "ωB97M-V": 8.9, "PBE0-D3(BJ)": 9.04, "r²SCAN-D4": 9.09, "B2GP-PLYP-D3(BJ)": 9.29, "CCSD(T)": 9.11}, {"member": "IrBr(CO)3 (X = Br)", "ωB97M-V": 8.81, "PBE0-D3(BJ)": 8.91, "r²SCAN-D4": 8.95, "B2GP-PLYP-D3(BJ)": 9.14, "CCSD(T)": 8.98}, {"member": "IrI(CO)3 (X = I)", "ωB97M-V": 8.58, "PBE0-D3(BJ)": 8.62, "r²SCAN-D4": 8.64, "B2GP-PLYP-D3(BJ)": 8.77, "CCSD(T)": 8.66}], "agreement": {"margin": 0.05, "all methods": {"on_each_member's_sign": {"agree": 8, "disagree": 0}, "on_each_pair's_order": {"agree": 24, "disagree": 1, "too_close_to_tell": 3}}, "PBE0-D3(BJ) against ωB97M-V": {"on_each_member's_sign": {"agree": 8, "disagree": 0}, "on_each_pair's_order": {"agree": 25, "disagree": 0, "too_close_to_tell": 3}, "mean_difference": 0.156, "mean_absolute_difference_as_percent_of_the_mean_size": 1.9, "mean_absolute_difference_in_changes_between_members_as_percent_of_their_mean_size": 16.4}, "r²SCAN-D4 against ωB97M-V": {"on_each_member's_sign": {"agree": 8, "disagree": 0}, "on_each_pair's_order": {"agree": 24, "disagree": 1, "too_close_to_tell": 3}, "mean_difference": 0.232, "mean_absolute_difference_as_percent_of_the_mean_size": 2.8, "mean_absolute_difference_in_changes_between_members_as_percent_of_their_mean_size": 28.7}, "B2GP-PLYP-D3(BJ) against ωB97M-V": {"on_each_member's_sign": {"agree": 8, "disagree": 0}, "on_each_pair's_order": {"agree": 25, "disagree": 0, "too_close_to_tell": 3}, "mean_difference": 0.331, "mean_absolute_difference_as_percent_of_the_mean_size": 3.9, "mean_absolute_difference_in_changes_between_members_as_percent_of_their_mean_size": 23.0}, "CCSD(T) against ωB97M-V": {"on_each_member's_sign": {"agree": 7, "disagree": 0}, "on_each_pair's_order": {"agree": 19, "disagree": 0, "too_close_to_tell": 2}, "mean_difference": 0.19, "mean_absolute_difference_as_percent_of_the_mean_size": 2.2, "mean_absolute_difference_in_changes_between_members_as_percent_of_their_mean_size": 26.1}}}, {"quantity": "the adiabatic electron affinity, in eV", "methods_and_checks": ["Single points in PySCF, in a triple-zeta basis with diffuse functions (quadruple zeta for CCSD(T)), on ωB97X-D3(BJ) structures, with a shared spin–orbit shift and, unless the value is vertical, zero-point energy. A member may never have been made. Each ion has the lowest form that any start reached. Other isomers weren't searched for, and may lie lower. The check that follows covers only the members that are marked as within it. On 36 measured adiabatic electron affinities of transition metals' compounds (mostly oxides and carbonyls, with only two halides), ωB97M-V is off by a mean of 0.20 eV (9.8%), which passes the limit of 12% that was set beforehand, as do its trends."], "members": [{"member": "Ir(allyl)(CO)3 (X = allyl, allyl)", "note": "Ir(allyl)(CO)3⁻ has 1 stretched or broken Ir–C bond (4.01 Å). So this value isn't comparable with an intact ion's.", "ωB97M-V": 0.65, "PBE0-D3(BJ)": 0.81, "r²SCAN-D4": 0.93, "B2GP-PLYP-D3(BJ)": 0.62}, {"member": "IrH(CO)3 (X = H)", "ωB97M-V": 1.31, "PBE0-D3(BJ)": 1.51, "r²SCAN-D4": 1.63, "B2GP-PLYP-D3(BJ)": 1.37, "CCSD(T)": 1.33}, {"member": "IrMe(CO)3 (X = Me)", "ωB97M-V": 1.18, "PBE0-D3(BJ)": 1.37, "r²SCAN-D4": 1.49, "B2GP-PLYP-D3(BJ)": 1.23, "CCSD(T)": 1.19}, {"member": "Ir(SiH3)(CO)3 (X = SiH3, silyl)", "ωB97M-V": 1.87, "PBE0-D3(BJ)": 2.04, "r²SCAN-D4": 2.25, "B2GP-PLYP-D3(BJ)": 2.04, "CCSD(T)": 1.9}, {"member": "IrF(CO)3 (X = F)", "ωB97M-V": 1.35, "PBE0-D3(BJ)": 1.57, "r²SCAN-D4": 1.69, "B2GP-PLYP-D3(BJ)": 1.41, "CCSD(T)": 1.34}, {"member": "IrCl(CO)3 (X = Cl)", "ωB97M-V": 1.5, "PBE0-D3(BJ)": 1.7, "r²SCAN-D4": 1.83, "B2GP-PLYP-D3(BJ)": 1.56, "CCSD(T)": 1.49}, {"member": "IrBr(CO)3 (X = Br)", "ωB97M-V": 1.58, "PBE0-D3(BJ)": 1.77, "r²SCAN-D4": 1.9, "B2GP-PLYP-D3(BJ)": 1.66, "CCSD(T)": 1.57}, {"member": "IrI(CO)3 (X = I)", "ωB97M-V": 1.71, "PBE0-D3(BJ)": 1.88, "r²SCAN-D4": 2.02, "B2GP-PLYP-D3(BJ)": 1.8, "CCSD(T)": 1.7}], "agreement": {"margin": 0.05, "all methods": {"on_each_member's_sign": {"agree": 8, "disagree": 0}, "on_each_pair's_order": {"agree": 27, "disagree": 0, "too_close_to_tell": 1}}, "PBE0-D3(BJ) against ωB97M-V": {"on_each_member's_sign": {"agree": 8, "disagree": 0}, "on_each_pair's_order": {"agree": 27, "disagree": 0, "too_close_to_tell": 1}, "mean_difference": 0.188, "mean_absolute_difference_as_percent_of_the_mean_size": 13.5, "mean_absolute_difference_in_changes_between_members_as_percent_of_their_mean_size": 5.4}, "r²SCAN-D4 against ωB97M-V": {"on_each_member's_sign": {"agree": 8, "disagree": 0}, "on_each_pair's_order": {"agree": 27, "disagree": 0, "too_close_to_tell": 1}, "mean_difference": 0.324, "mean_absolute_difference_as_percent_of_the_mean_size": 23.2, "mean_absolute_difference_in_changes_between_members_as_percent_of_their_mean_size": 7.5}, "B2GP-PLYP-D3(BJ) against ωB97M-V": {"on_each_member's_sign": {"agree": 8, "disagree": 0}, "on_each_pair's_order": {"agree": 27, "disagree": 0, "too_close_to_tell": 1}, "mean_difference": 0.0675, "mean_absolute_difference_as_percent_of_the_mean_size": 5.4, "mean_absolute_difference_in_changes_between_members_as_percent_of_their_mean_size": 13.7}, "CCSD(T) against ωB97M-V": {"on_each_member's_sign": {"agree": 7, "disagree": 0}, "on_each_pair's_order": {"agree": 20, "disagree": 0, "too_close_to_tell": 1}, "mean_difference": 0.00286, "mean_absolute_difference_as_percent_of_the_mean_size": 1.0, "mean_absolute_difference_in_changes_between_members_as_percent_of_their_mean_size": 6.5}}}, {"quantity": "the peak of the total cross section for ionisation by electrons, in Å²", "methods_and_checks": ["The binary-encounter-Bethe (BEB) model, on PySCF's Hartree–Fock orbitals with its threshold moved to DFT's ionisation energy, or on G₀W₀'s levels from ωB97X-D3(BJ). Both have core potentials beyond Ne. On 1 measured peak cross section of a transition metal's compound, BEB on Hartree–Fock's levels is off by 0.30 Å² (2.0%), but that is too few to judge."], "members": [{"member": "Ir(allyl)(CO)3 (X = allyl, allyl)", "BEB on Hartree–Fock's levels": 19.9, "BEB on G₀W₀'s levels": 23.6}, {"member": "IrH(CO)3 (X = H)", "BEB on Hartree–Fock's levels": 13.6, "BEB on G₀W₀'s levels": 16.0}, {"member": "IrMe(CO)3 (X = Me)", "BEB on Hartree–Fock's levels": 16.3, "BEB on G₀W₀'s levels": 19.1}, {"member": "Ir(SiH3)(CO)3 (X = SiH3, silyl)", "BEB on Hartree–Fock's levels": 17.2, "BEB on G₀W₀'s levels": 20.0}, {"member": "IrF(CO)3 (X = F)", "BEB on Hartree–Fock's levels": 13.5, "BEB on G₀W₀'s levels": 16.1}, {"member": "IrCl(CO)3 (X = Cl)", "BEB on Hartree–Fock's levels": 15.9, "BEB on G₀W₀'s levels": 18.6}, {"member": "IrBr(CO)3 (X = Br)", "BEB on Hartree–Fock's levels": 16.7, "BEB on G₀W₀'s levels": 19.4}, {"member": "IrI(CO)3 (X = I)", "BEB on Hartree–Fock's levels": 17.6, "BEB on G₀W₀'s levels": 20.5}], "agreement": {"BEB on G₀W₀'s levels against BEB on Hartree–Fock's levels": {"on_each_member's_sign": {"agree": 8, "disagree": 0}, "on_each_pair's_order": {"agree": 27, "disagree": 1}, "mean_difference": 2.83, "mean_absolute_difference_as_percent_of_the_mean_size": 17.3, "mean_absolute_difference_in_changes_between_members_as_percent_of_their_mean_size": 15.9}}}, {"quantity": "the mean static electronic polarisability, in Å³", "methods_and_checks": ["ωB97M-V without its VV10 term, in PySCF, with all electrons in x2c-TZVPPall and diffuse functions. The polarisability is the electronic part alone, from the dipole in small static fields. The check that follows covers only the members that are marked as within it. On 16 measured polarisabilities (of hydrides, halides, three metallocenes and OsO4), ωB97M-V is off by a mean of 0.31 Å³ (3.6%), which passes the limit of 6% that was set beforehand, as do its trends."], "members": [{"member": "Ir(allyl)(CO)3 (X = allyl, allyl)", "ωB97M-V": 17.4}, {"member": "IrH(CO)3 (X = H)", "ωB97M-V": 12.8}, {"member": "IrMe(CO)3 (X = Me)", "ωB97M-V": 14.6}, {"member": "Ir(SiH3)(CO)3 (X = SiH3, silyl)", "ωB97M-V": 17.1}, {"member": "IrF(CO)3 (X = F)", "ωB97M-V": 12.1}, {"member": "IrCl(CO)3 (X = Cl)", "ωB97M-V": 14.4}, {"member": "IrBr(CO)3 (X = Br)", "ωB97M-V": 15.7}, {"member": "IrI(CO)3 (X = I)", "ωB97M-V": 17.8}]}]}